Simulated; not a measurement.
{"formula": "Ca2AlNbO6", "space_group": "P2_1/c", "property": "relaxed structure and ground state", "method": {"name": "PBE+D3", "program": "dft", "in_general": "The crystal is relaxed with density functional theory in a plane-wave PAW code, using PBE+D3, with spin. That is PBE, a GGA functional, with the D3(BJ) correction for dispersion forces. DFT starts from a learned potential's guess (PET-MAD or PET-OMat) where that lies near the starting structure, and from the starting structure too where the guess goes far. A few collinear magnetic orders are tried wherever a moment survives, and the relaxation keeps the starting symmetry unless such an order lowers it. All this is at 0 K, for perfectly ordered crystals, without zero-point energy, spin–orbit coupling or a Hubbard U."}, "structure": {"cell": {"a": 5.36, "b": 5.435, "c": 9.301, "beta": 125.05}, "sites": [["Ca", "4e", 0.2408, 0.0386, 0.7489], ["Al", "2a", 0, 0, 0], ["Nb", "2d", 0.5, 0, 0.5], ["O", "4e", 0.167, 0.2157, 0.4612], ["O", "4e", 0.2449, 0.7072, 0.4604], ["O", "4e", 0.3201, 0.0174, 0.245]], "relaxed_in": "PBE+D3", "starting_structure": "a calculated one from the Open Quantum Materials Database", "before_relaxation": {"space_group": "P2_1/c", "cell": {"a": 5.363, "b": 5.446, "c": 9.312, "beta": 125.04}, "sites": [["Ca", "4e", 0.2407, 0.04, 0.7487], ["Al", "2a", 0, 0, 0], ["Nb", "2d", 0.5, 0, 0.5], ["O", "4e", 0.1633, 0.2154, 0.4607], ["O", "4e", 0.2447, 0.7045, 0.4599], ["O", "4e", 0.3197, 0.019, 0.2435]]}}, "values": {"volume_Å3_per_atom": 11.09, "density_g_per_cm3": 4.43, "formation_energy_eV_per_atom": -3.086, "band_gap_eV": 3.63, "least_direct_gap_eV": 3.68, "magnetic_order": "none"}, "notes_on_the_results": {"notes": ["Relaxed Ca₂AlNbO₆: space group P2_1/c, 20 atoms in the primitive cell, 11.09 Å³ per atom, 4.43 g/cm³", "Neighbours: Ca has 10 O (8 at 2.34 to 2.68 and 2 at 3.05 Å) [2 more O at 3.24 to 3.25 Å]. Al has 6 O (2 at 1.91 and 4 at 1.92 Å) [AlO₆ octahedron]. Nb has 6 O (2 at 1.98 and 4 at 1.99 Å) [NbO₆ octahedron]. O1 has 1 Al at 1.92 Å, 1 Nb at 1.99 Å (Al–O–Nb 155°) and 3 Ca (1 at 2.37, 1 at 2.60 and 1 at 2.65 Å). O2 has 1 Al at 1.92 Å, 1 Nb at 1.99 Å (Al–O–Nb 155°) and 3 Ca (1 at 2.37, 1 at 2.58 and 1 at 2.68 Å). O3 has 1 Al at 1.91 Å, 1 Nb at 1.98 Å (Al–O–Nb 155°) and 4 Ca (1 at 2.34, 1 at 2.45 and 2 at 3.05 Å). The shortest Ca–Al distance is 3.14 Å, Ca–Nb 3.15 Å, Ca–Ca 3.76 Å and Al–Nb 3.81 Å.", "Formation energy: −3.086 eV per atom, from fcc Ca (space group Fm-3m), fcc Al (space group Fm-3m), bcc Nb (space group Im-3m) and O₂ molecules.", "Magnetism: no moments survive from a start with parallel spins.", "Band gap (PBE+D3): 3.63 eV, indirect, from a point near k = (0.4, 0.33, −0.4) to Γ. The least direct gap is 3.68 eV, at Γ. Here k is in the reciprocal axes of the conventional cell."]}, "run_times": {"this_calculation": ["PBE+D3 single point, 2 runs (20 atoms): 21 s (36 k-points, spin-polarised) and 24 s (200 k-points) on 4 vCPUs (Intel Xeon).", "PBE+D3 relaxation (20 atoms, 36 k-points, 7 steps): 45 s on 4 vCPUs (Intel Xeon).", "PBE+D3 single point with band energies (20 atoms, 36 k-points, bands at 97 k-points): 7 s on 16 vCPUs (Intel Xeon).", "PBE+D3 single point with band energies (20 atoms, 36 k-points, bands at 32 k-points): 15 s on 4 vCPUs (Intel Xeon).", "s-dftd3, D3 dispersion energies at several volumes (20 atoms): 2 s on 4 vCPUs (AMD EPYC).", "Together these used 9.0 vCPU-minutes."]}}